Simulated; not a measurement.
{"formula": "Ba2BiIr3O12", "space_group": "C2/m", "property": "Mössbauer parameters", "of": {"nucleus": "193Ir"}, "method": {"name": "r²SCAN", "program": "dft", "known_error": "These runs use the DFT code's usual PAW data, as the ground state did."}, "notes": ["The hyperfine field rests on the calculated magnetic order, leaves out its orbital and dipolar parts, which can be as large, and isn't given as a value. It has hardly been tested at this nucleus, and may be several times off.", "Spin–orbit coupling is left out, which can move the gradients at and beside Bi and Ir. In our tests it moved some heavy elements' by next to nothing, and Bi's in Bi₂Se₃ by over half.", "The gradients are those of the magnetic state, whose order, uneven filling of the orbitals or slight distortion can give a site a gradient or an asymmetry that the structure's symmetry forbids.", "The gradient at Ir depends on how its open d shell is filled, which spin–orbit coupling, left out here, can change. In our tests on four salts of Fe with nearly degenerate d orbitals, the splittings were mostly 1.6 to 3 times too large.", "The remaining notes are on the crystal's structure and ground state.", "Without a U, r²SCAN can turn an insulating oxide or halide with moments into a metal.", "The magnetic orders were compared without spin–orbit coupling, which is strong on Ir, and can change which is lowest.", "r²SCAN can give a metal moments that are too large, or that the real one lacks, and can choose the wrong order."], "caution": "Some of these results are doubtful; see the notes after them.", "values": {"sites": {"Ir1": {"isomer_shift_mm_per_s": -0.01, "quadrupole_splitting_mm_per_s": 2.77, "Vzz_1e21_V_per_m2": 17.4, "asymmetry": 0.44, "Vzz_axis": "along a", "contact_hyperfine_field_T": null}, "Ir2": {"isomer_shift_mm_per_s": 0.6, "quadrupole_splitting_mm_per_s": -2.45, "Vzz_1e21_V_per_m2": -14.6, "asymmetry": 0.74, "Vzz_axis": "at 23° to its shortest bond (to O)", "contact_hyperfine_field_T": null}}, "mean_isomer_shift_mm_per_s": 0.4}, "structure": {"cell": {"a": 12.221, "b": 6.993, "c": 7.278, "beta": 125.68}, "sites": [["Ba", "4i", 0.3984, 0, 0.6557], ["Bi", "2a", 0, 0, 0], ["Ir", "2c", 0, 0, 0.5], ["Ir", "4e", 0.25, 0.25, 0], ["O", "4i", 0.1012, 0, 0.3664], ["O", "4i", 0.2228, 0, 0.077], ["O", "8j", 0.1091, 0.3051, 0.0277], ["O", "8j", 0.1167, 0.2142, 0.6792]], "relaxed_in": "r²SCAN", "starting_structure": "a calculated one from the Alexandria database"}, "ground_state": {"method": "r²SCAN", "program": "dft", "energy_above_hull_meV_per_atom": 39, "magnetic_order": "antiferromagnetic"}, "notes_on_the_results": {"notes": ["The parameters are for atoms at rest. Velocities are for the γ ray of 73 keV. The splitting has the sign of eQVzz, for the ground level's tabulated quadrupole moment Q of +751 mb (Stone, IAEA, INDC(NDS)-0833, 2021). A site's number counts its element's sites in the structure's order.", "At Ir1 the calculation gives a contact hyperfine field of size 60.9 T.", "At Ir2, a coarser mesh of k-points changes the quadrupole splitting by 0.13 mm/s.", "At Ir2 the calculation gives a contact hyperfine field of size 42.5 T.", "By Löwdin's projections in the DFT code, Ir1's d orbitals hold 6.74 electrons, and dxy + dx²−y² − (dxz + dyz)/2 − dz² is +0.27, with z along the axis of Vzz; Ir2's d orbitals hold 6.66 electrons, and dxy + dx²−y² − (dxz + dyz)/2 − dz² is +0.16, with z along the axis of Vzz. These counts move charge from anions to cations, so they compare only between sites with like neighbours, and to about 0.03 electron. A positive imbalance makes Vzz more positive, but uneven p orbitals, which aren't counted, often outweigh it.", "The isomer shift is against Ir metal, from the density at the nucleus by a straight line that is fitted to the measured shifts of 7 sites. So few sites make the known error itself unsure, and five of them are complex ions, which we calculated in salts of our own choice.", "The remaining notes are on the crystal's structure and ground state.", "The crystal's relaxation began in space group R-3m with 18 atoms in the primitive cell, and didn't keep that symmetry."]}, "run_times": {"this_property": ["r²SCAN single point with electric field gradients (36 atoms, 240 k-points, spin-polarised): 3.6 min on 16 vCPUs (Intel Xeon).", "r²SCAN single point with electric field gradients on a coarser k-mesh as a check (36 atoms, 108 k-points, spin-polarised): 74 s on 16 vCPUs (Intel Xeon).", "r²SCAN single point (36 atoms, 196 k-points, spin-polarised): 1.7 min on 16 vCPUs (AMD EPYC).", "Together these used 1.7 vCPU-hours."]}}